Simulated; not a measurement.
{"molecule": "ReO3(NH2)", "what": "How amidotrioxorhenium ionises, takes up an electron and breaks into ions, in the gas", "formula": "H2NO3Re", "ligands": {"NH2": "amido"}, "about": "Each species is calculated as one molecule in vacuum, in its lowest form found. Molecules are chosen to fill series, and some have never been made.", "series": ["The ions of ReO3X, in the gas", "The ions of ReOₙ(NH2), in the gas", "Ions by the loss of O from ReO3X, in the gas", "Ions by the loss of O from ReOₙ(NH2), in the gas", "Ions by the loss of X from ReO3X, in the gas", "Ions by the loss of NH2 from ReOₙ(NH2), in the gas"], "method": {"program": "PySCF 2.15.1, with density fitting. Our own code converges most of its orbitals, by direct minimisation, moves the atoms, and does some of its sums in a faster order.", "structures": "Relaxed in ωB97X-D3(BJ) and def2-TZVP (def2-SVP on C and H past 12 atoms), with core potentials beyond Kr, and with diffuse s and p functions for an anion. Differences of its forces gave the harmonic vibrations. Hirshfeld's charges and spins rest on spherical, spin-restricted Hartree–Fock atoms in their ground configurations, with fractional fillings.", "search": "A neutral's shapes, conformers and spins were searched with the learned potential OrbMol-v2, and then with DFT. Each ion was relaxed in its likely spins, first in def2-SVP, from the neutral's structure, from forms that the potential proposed and, with up to 8 atoms, from stretched and bent ones. It's the lowest form that any start reached, even if its bonds changed. Other isomers weren't searched for, and may lie lower.", "energies": "Differences of single points on those structures, with all electrons and scalar relativity (X2C), in x2c-TZVPPall with diffuse s, p and d functions (on H, x2c-TZVPall with a diffuse s). Each electronic state is the lowest found in ωB97X-D3(BJ), and the other methods start from it. Open shells are unrestricted, and so is a singlet where that was found to lower it. The main method is ωB97M-V, whose VV10 term is added after convergence, and B2GP-PLYP is a double hybrid. Each species has the spin that is lowest in ωB97M-V, unless all three other functionals put another lower. PBE0, and r²SCAN more so, tend to spread a hole or an extra electron too widely, which makes such ions too stable. An anion counts only if it holds its electron, in ωB97M-V and at its own structure, since the energy of one that doesn't depends on the basis.", "CCSD(T)": "On BHandHLYP's determinant of the same state, in x2c-QZVPPall with diffuse s to f functions (on H, x2c-TZVPPall with diffuse s and p). The empty orbitals are cut to the natural ones with fillings over about 10⁻⁴, and MP2 adds the rest. The valence is correlated, with the outer core of groups 1 to 12 and the filled d shell of groups 13 and 14. It isn't extrapolated to a complete basis.", "shared_terms": "Every method's value includes the same spin–orbit shift, from two-component X2C with Boettger's screening, in a split-valence basis, with 30% exact and 70% non-collinear Slater exchange, whose spin part is scaled where a transition metal's spin would otherwise change. In tests that scaling itself lowered a state by up to 0.14 eV (2% of an ionisation energy), and which states had it isn't recorded. The shift can also miss much of a degenerate level's lowering, which matters most in small radicals of heavy metals. Adiabatic values and thresholds are for 0 K, with the same unscaled zero-point energies. Vertical ones have none. An affinity is positive where the anion lies below the neutral.", "neutrals_whose_search_was_refined_in_PBE0-D3(BJ)_in_dft": ["ReO3(NH2)", "ReO3", "NH2"]}, "checks_against_measurements": ["On 24 measured vertical ionisation energies of transition metals' compounds (d⁰ and d¹⁰ halides and oxides, metallocenes and two carbonyls), ωB97M-V is off by a mean of 0.22 eV (2.3%), which passes the limit of 5% that was set beforehand, as do its trends. It had no case like this one, so this counts as unchecked.", "On 23 measured adiabatic ionisation energies of transition metals' compounds (small oxides, carbonyls, Cp compounds and three monofluorides), ωB97M-V is off by a mean of 0.22 eV (2.9%), which passes the limit of 5% that was set beforehand, as do its trends. It had no case like this one, so this counts as unchecked.", "On 36 measured adiabatic electron affinities of transition metals' compounds (mostly oxides and carbonyls, with only two halides), ωB97M-V is off by a mean of 0.20 eV (9.8%), which passes the limit of 12% that was set beforehand, as do its trends. It had no case like this one, so this counts as unchecked.", "On 14 measured vertical detachment energies (two thirds of them of metal halides' closed-shell anions), ωB97M-V is off by a mean of 0.13 eV (2.7%), but that is too few to judge. It gave no value for 1 more. Its mean signed error is -2.0%, and its largest is 0.22 eV. Its differences between related molecules are 17% off, and 5 of the 5 that are clearly not zero have the right sign. The other methods' mean errors are PBE0-D3(BJ) 11.1% on 14, r²SCAN-D4 15.0% on 14, B2GP-PLYP-D3(BJ) 5.4% on 14, CCSD(T) 1.2% on 14.", "On 16 measured thresholds of dissociative ionisation (of halomethanes, three hydrides and three carbonyls), ωB97M-V is off by a mean of 0.25 eV (2.1%), which passes the limit of 3% that was set beforehand, as do its trends. It had no case like this one, so this counts as unchecked.", "Vertical affinities and the other thresholds have no check of their own."], "check_of_the_search": "120 of these molecules, of up to 25 atoms, were drawn at random and calculated again from other starts, with twice the search. Of 63 main-group ones, 59 kept their ionisation energies and adiabatic affinity within 0.05 eV (about 0.5% of an ionisation energy), and in 1 a value changed by over 0.2 eV or only one search found the ion. Of 57 with a transition metal, 54 kept their ionisation energies and adiabatic affinity within 0.05 eV (about 0.5% of an ionisation energy), and in none a value changed by over 0.2 eV or only one search found the ion.", "check_in_a_second_code": "Psi4 1.11 repeated ωB97M-V's single points for 56 small molecules drawn at random, from its own first guess and with no search for the electronic state. Of 99 adiabatic ionisation energies and affinities, 88 agree within 0.02 eV (about 0.2% of an ionisation energy, or 1% of an affinity), and 9 differ by over 0.1 eV. In 8 of those Psi4's total energies are the higher, as they would be if it stopped in a higher state. The median difference is 0.3 meV. ", "doubts": ["Some of these results are doubtful; see the notes after them."], "ionisation": {"vertical_ionisation_energy": {"eV": {"ωB97M-V": 11.2, "PBE0-D3(BJ)": 11.04, "r²SCAN-D4": 10.87, "B2GP-PLYP-D3(BJ)": 11.26, "CCSD(T)": 11.06}, "agreement": "They agree on its sign, and span 0.39 eV (3% of ωB97M-V's).", "of_which_eV": {"spin–orbit": 0.0}}, "adiabatic_ionisation_energy": {"eV": {"ωB97M-V": 10.88, "PBE0-D3(BJ)": 10.81, "r²SCAN-D4": 10.71, "B2GP-PLYP-D3(BJ)": 10.84, "CCSD(T)": 10.76}, "agreement": "They agree on its sign, and span 0.17 eV (2% of ωB97M-V's).", "of_which_eV": {"zero-point": -0.03, "spin–orbit": 0.01}}, "the_ion's_relaxation_from_the_neutral's_structure_in_ωB97M-V_eV": -0.29, "the_orbital_that_is_emptied_in_ωB97M-V": {"percent_on": {"N 2p": 70, "O 2p": 29}, "rms_radius_Å": 1.7, "without_that_electron_it_is_a": "doublet"}}, "attachment": {"vertical_electron_affinity": {"eV": {"ωB97M-V": 1.0, "PBE0-D3(BJ)": 0.86, "r²SCAN-D4": 0.68, "B2GP-PLYP-D3(BJ)": 0.47, "CCSD(T)": 0.65}, "agreement": "They agree on its sign, and span 0.53 eV (53% of ωB97M-V's).", "of_which_eV": {"spin–orbit": 0.04}}, "adiabatic_electron_affinity": {"eV": {"ωB97M-V": 1.53, "PBE0-D3(BJ)": 1.39, "r²SCAN-D4": 1.26, "B2GP-PLYP-D3(BJ)": 1.18, "CCSD(T)": 1.37}, "agreement": "They agree on its sign, and span 0.35 eV (23% of ωB97M-V's).", "of_which_eV": {"zero-point": 0.03, "spin–orbit": -0.01}}, "anion's_vertical_detachment_energy": {"eV": {"ωB97M-V": 2.26, "PBE0-D3(BJ)": 2.11, "r²SCAN-D4": 1.87, "B2GP-PLYP-D3(BJ)": 1.61, "CCSD(T)": 1.82}, "agreement": "They agree on its sign, and span 0.65 eV (29% of ωB97M-V's).", "of_which_eV": {"spin–orbit": 0.02}}, "the_ion's_relaxation_from_the_neutral's_structure_in_ωB97M-V_eV": -0.56, "the_extra_electron's_orbital_in_the_relaxed_anion_in_ωB97M-V": {"percent_on": {"Re 5d": 49, "O 2p": 38, "Re 6s": 4, "beyond the free atoms' filled and partly filled shells": 5}, "rms_radius_Å": 1.6, "without_that_electron_it_is_a": "singlet"}}, "breaking": {"a_threshold_is": "The least energy that an electron has to bring, for two parts at rest in their lowest forms. An ion can appear later than that, since no barrier or rate of breaking is calculated, and attachment happens only at the molecule's resonances, which aren't calculated either. A negative threshold means that the step gives out energy. To break a bond into neutrals or an ion pair, an electron usually has to excite the molecule first, which can take several eV more than the energy given. Only the breaks that are listed were calculated, and another, such as one within a ligand or the loss of H2 or HX, may need less.", "breaks": [{"parts": [{"species": "ReO2(NH2)", "name": "amidodioxorhenium", "spins": {"ReO2(NH2)": "singlet", "ReO2(NH2)⁺": "doublet", "ReO2(NH2)⁻": "doublet"}, "in_ωB97M-V_eV": {"adiabatic ionisation energy": 9.08, "adiabatic electron affinity": 1.62}}, {"species": "O", "name": "oxygen atom", "spins": {"O": "triplet", "O⁺": "quartet", "O⁻": "doublet"}, "in_ωB97M-V_eV": {"adiabatic ionisation energy": 13.79, "adiabatic electron affinity": 1.47}}], "thresholds": [{"bond dissociation energy at 0 K": "ReO3(NH2) → ReO2(NH2) + O", "eV": {"ωB97M-V": 5.59, "PBE0-D3(BJ)": 5.84, "r²SCAN-D4": 6.27, "B2GP-PLYP-D3(BJ)": 6.02, "CCSD(T)": 5.78}, "agreement": "They agree on its sign, and span 0.68 eV (12% of ωB97M-V's).", "of_which_eV": {"zero-point": -0.08, "spin–orbit": -0.01}}, {"dissociative ionisation": "e⁻ + ReO3(NH2) → ReO2(NH2)⁺ + O + 2 e⁻", "eV": {"ωB97M-V": 14.67, "PBE0-D3(BJ)": 14.72, "r²SCAN-D4": 15.01, "B2GP-PLYP-D3(BJ)": 14.87, "CCSD(T)": 14.73}, "agreement": "They agree on its sign, and span 0.34 eV (2% of ωB97M-V's).", "of_which_eV": {"zero-point": -0.07, "spin–orbit": 0.03}, "dissociation_energy_of_ReO3(NH2)⁺_into_these_in_ωB97M-V_eV": 3.78}, {"dissociative ionisation": "e⁻ + ReO3(NH2) → ReO2(NH2) + O⁺ + 2 e⁻", "eV": {"ωB97M-V": 19.37, "PBE0-D3(BJ)": 19.67, "r²SCAN-D4": 19.96, "B2GP-PLYP-D3(BJ)": 19.67, "CCSD(T)": 19.28}, "agreement": "They agree on its sign, and span 0.68 eV (4% of ωB97M-V's).", "of_which_eV": {"zero-point": -0.08, "spin–orbit": -0.01}, "dissociation_energy_of_ReO3(NH2)⁺_into_these_in_ωB97M-V_eV": 8.49}, {"dissociative attachment": "e⁻ + ReO3(NH2) → ReO2(NH2)⁻ + O", "eV": {"ωB97M-V": 3.97, "PBE0-D3(BJ)": 4.3, "r²SCAN-D4": 4.82, "B2GP-PLYP-D3(BJ)": 4.61, "CCSD(T)": 4.26}, "agreement": "They agree on its sign, and span 0.85 eV (21% of ωB97M-V's).", "of_which_eV": {"zero-point": -0.15, "spin–orbit": 0.02}, "dissociation_energy_of_ReO3(NH2)⁻_into_these_in_ωB97M-V_eV": 5.5}, {"dissociative attachment": "e⁻ + ReO3(NH2) → ReO2(NH2) + O⁻", "eV": {"ωB97M-V": 4.12, "PBE0-D3(BJ)": 4.47, "r²SCAN-D4": 4.78, "B2GP-PLYP-D3(BJ)": 4.65, "CCSD(T)": 4.39}, "agreement": "They agree on its sign, and span 0.66 eV (16% of ωB97M-V's).", "of_which_eV": {"zero-point": -0.08, "spin–orbit": -0.01}, "dissociation_energy_of_ReO3(NH2)⁻_into_these_in_ωB97M-V_eV": 5.65}, {"ion pair": "e⁻ + ReO3(NH2) → ReO2(NH2)⁺ + O⁻ + e⁻", "eV": {"ωB97M-V": 13.2, "PBE0-D3(BJ)": 13.35, "r²SCAN-D4": 13.52, "B2GP-PLYP-D3(BJ)": 13.5, "CCSD(T)": 13.34}, "agreement": "They agree on its sign, and span 0.32 eV (2% of ωB97M-V's).", "of_which_eV": {"zero-point": -0.07, "spin–orbit": 0.03}}]}, {"parts": [{"species": "ReO3", "name": "rhenium trioxide", "spins": {"ReO3": "doublet", "ReO3⁺": "singlet", "ReO3⁻": "singlet"}, "in_ωB97M-V_eV": {"adiabatic ionisation energy": 10.75, "adiabatic electron affinity": 3.61}}, {"species": "NH2", "name": "amino radical", "spins": {"NH2": "doublet", "NH2⁺": "triplet", "NH2⁻": "singlet"}, "in_ωB97M-V_eV": {"adiabatic ionisation energy": 11.11, "adiabatic electron affinity": 0.67}}], "thresholds": [{"bond dissociation energy at 0 K": "ReO3(NH2) → ReO3 + NH2", "eV": {"ωB97M-V": 3.94, "PBE0-D3(BJ)": 4.01, "r²SCAN-D4": 4.04, "B2GP-PLYP-D3(BJ)": 4.11, "CCSD(T)": 3.94}, "agreement": "They agree on its sign, and span 0.17 eV (4% of ωB97M-V's).", "of_which_eV": {"zero-point": -0.19, "spin–orbit": 0.03}}, {"dissociative ionisation": "e⁻ + ReO3(NH2) → ReO3⁺ + NH2 + 2 e⁻", "eV": {"ωB97M-V": 14.69, "PBE0-D3(BJ)": 14.61, "r²SCAN-D4": 14.5, "B2GP-PLYP-D3(BJ)": 14.32, "CCSD(T)": 14.34}, "agreement": "They agree on its sign, and span 0.37 eV (3% of ωB97M-V's).", "of_which_eV": {"zero-point": -0.17, "spin–orbit": 0.01}, "dissociation_energy_of_ReO3(NH2)⁺_into_these_in_ωB97M-V_eV": 3.8}, {"dissociative ionisation": "e⁻ + ReO3(NH2) → ReO3 + NH2⁺ + 2 e⁻", "eV": {"ωB97M-V": 15.04, "PBE0-D3(BJ)": 15.11, "r²SCAN-D4": 15.12, "B2GP-PLYP-D3(BJ)": 15.19, "CCSD(T)": 15.07}, "agreement": "They agree on its sign, and span 0.15 eV (1% of ωB97M-V's).", "of_which_eV": {"zero-point": -0.25, "spin–orbit": 0.03}, "dissociation_energy_of_ReO3(NH2)⁺_into_these_in_ωB97M-V_eV": 4.16}, {"dissociative attachment": "e⁻ + ReO3(NH2) → ReO3⁻ + NH2", "eV": {"ωB97M-V": 0.32, "PBE0-D3(BJ)": 0.63, "r²SCAN-D4": 0.8, "B2GP-PLYP-D3(BJ)": 0.73, "CCSD(T)": 0.44}, "agreement": "They agree on its sign, and span 0.48 eV (150% of ωB97M-V's).", "of_which_eV": {"zero-point": -0.21, "spin–orbit": 0.03}, "dissociation_energy_of_ReO3(NH2)⁻_into_these_in_ωB97M-V_eV": 1.86}, {"dissociative attachment": "e⁻ + ReO3(NH2) → ReO3 + NH2⁻", "eV": {"ωB97M-V": 3.27, "PBE0-D3(BJ)": 3.47, "r²SCAN-D4": 3.51, "B2GP-PLYP-D3(BJ)": 3.47, "CCSD(T)": 3.22}, "agreement": "They agree on its sign, and span 0.29 eV (9% of ωB97M-V's).", "of_which_eV": {"zero-point": -0.2, "spin–orbit": 0.03}, "dissociation_energy_of_ReO3(NH2)⁻_into_these_in_ωB97M-V_eV": 4.8}, {"ion pair": "e⁻ + ReO3(NH2) → ReO3⁻ + NH2⁺ + e⁻", "eV": {"ωB97M-V": 11.43, "PBE0-D3(BJ)": 11.72, "r²SCAN-D4": 11.88, "B2GP-PLYP-D3(BJ)": 11.81, "CCSD(T)": 11.57}, "agreement": "They agree on its sign, and span 0.45 eV (4% of ωB97M-V's).", "of_which_eV": {"zero-point": -0.27, "spin–orbit": 0.03}}]}], "notes": ["In ωB97M-V the lowest dissociative ionisation here is e⁻ + ReO3(NH2) → ReO2(NH2)⁺ + O + 2 e⁻, at 14.67 eV. Another is lower in PBE0-D3(BJ), r²SCAN-D4, B2GP-PLYP-D3(BJ) and CCSD(T).", "In ωB97M-V the lowest dissociative attachment here is e⁻ + ReO3(NH2) → ReO3⁻ + NH2, at 0.32 eV. It's the lowest in the other methods too."]}, "structures": [{"species": "ReO3(NH2)", "spin": "singlet", "in_ωB97X-D3(BJ)": {"parts": [{"part": "Re", "count": 1, "Hirshfeld_charge_e": 0.89}, {"part": "O", "count": 3, "distances_Å": {"Re–O": 1.692}, "Hirshfeld_charge_e": -0.3}, {"part": "NH2", "count": 1, "distances_Å": {"Re–N": 1.915}, "Hirshfeld_charge_e": 0.01}], "angles_degrees": {"N–Re–O": [107, 111], "O–Re–O": [110, 113]}, "zero_point_energy_eV": 0.96, "harmonic_wavenumbers_cm⁻¹": "104 260 262 292 334 349 372 741 746 1035 1040 1088 1554 3602 3708", "atoms_Å": "Re 0.000 0.000 0.000; O -0.451 -1.170 -1.136; O 0.328 1.502 -0.709; O -1.228 0.173 1.154; N 1.623 -0.604 0.815; H 2.268 0.023 1.272; H 1.804 -1.578 1.007"}}, {"species": "ReO3(NH2)⁺", "spin": "doublet", "⟨S²⟩_in_ωB97M-V": 0.76, "starts_relaxed": {"by the learned potential": 24, "by DFT": 8}, "in_ωB97X-D3(BJ)": {"parts": [{"part": "Re", "count": 1, "Hirshfeld_charge_e": 1.03, "Hirshfeld_spin": -0.05}, {"part": "O", "count": 1, "distances_Å": {"Re–O": 1.686}, "Hirshfeld_charge_e": -0.17, "Hirshfeld_spin": 0.13}, {"part": "O", "count": 2, "distances_Å": {"Re–O": 1.678}, "Hirshfeld_charge_e": -0.19, "Hirshfeld_spin": 0.02}, {"part": "NH2", "count": 1, "distances_Å": {"Re–N": 2.08}, "Hirshfeld_charge_e": 0.52, "Hirshfeld_spin": 0.9}], "angles_degrees": {"N–Re–O": [105, 108], "O–Re–O": [112]}, "zero_point_energy_eV": 0.927, "harmonic_wavenumbers_cm⁻¹": "68 152 169 245 345 348 506 722 728 1016 1063 1114 1542 3417 3512", "atoms_Å": "Re 0.000 0.000 0.000; O -0.380 -0.844 -1.409; O 0.176 1.643 -0.290; O -1.092 -0.318 1.232; N 1.856 -0.745 0.572; H 2.747 -0.389 0.207; H 1.984 -1.509 1.245"}}, {"species": "ReO3(NH2)⁻", "spin": "doublet", "⟨S²⟩_in_ωB97M-V": 0.76, "starts_relaxed": {"by the learned potential": 24, "by DFT": 8}, "in_ωB97X-D3(BJ)": {"parts": [{"part": "Re", "count": 1, "Hirshfeld_charge_e": 0.57, "Hirshfeld_spin": 0.6}, {"part": "O", "count": 2, "distances_Å": {"Re–O": 1.73}, "Hirshfeld_charge_e": -0.45, "Hirshfeld_spin": 0.02}, {"part": "O", "count": 1, "distances_Å": {"Re–O": 1.771}, "Hirshfeld_charge_e": -0.47, "Hirshfeld_spin": 0.3}, {"part": "NH2", "count": 1, "distances_Å": {"Re–N": 1.954}, "Hirshfeld_charge_e": -0.19, "Hirshfeld_spin": 0.06}], "angles_degrees": {"N–Re–O": [88, 113], "O–Re–O": [111, 116]}, "zero_point_energy_eV": 0.934, "harmonic_wavenumbers_cm⁻¹": "140 207 229 279 301 319 498 662 789 895 936 992 1552 3573 3701", "atoms_Å": "Re 0.000 0.000 0.000; O -0.369 -0.975 -1.381; O 0.707 1.553 -0.475; O -1.276 0.212 1.150; N 1.710 -0.459 0.828; H 2.482 0.190 0.797; H 1.916 -1.322 1.300"}}], "notes_on_the_results": {"doubts": ["ωB97M-V is 0.44 eV from CCSD(T) for the anion's vertical detachment energy (and over 0.35 eV for the vertical electron affinity), so the main value is unsure.", "CCSD(T) is unsure, since its triples move it by 0.68 eV for e⁻ + ReO3(NH2) → ReO2(NH2)⁻ + O (and over 0.6 eV for 1 more threshold).", "In the reference determinant of B2GP-PLYP-D3(BJ), ReO3(NH2)⁺ at the neutral's structure is a mixture of spins (⟨S²⟩ is 0.93, against 0.75 for a pure doublet), which makes B2GP-PLYP-D3(BJ) less sure."]}, "run_times": ["ωB97X-D3(BJ) relaxations of a neutral species, with its vibrations, and its single points in four functionals and with spin–orbit coupling, and its ions at that structure, its Hartree–Fock orbitals and its dipole in small fields, in PySCF (7 atoms): 571 s on 8 vCPUs (AMD EPYC).", "CCSD(T) in a quadruple-zeta basis, in PySCF, 18 runs (4 to 7 atoms): 87 to 1,181 s each on 16 vCPUs (AMD EPYC, Intel Xeon).", "search over the ions' shapes, conformers and spins, with the learned potential OrbMol-v2, 4 runs (3 to 7 atoms): 16 to 42 s each on 4 vCPUs (AMD EPYC).", "ωB97X-D3(BJ) relaxations of a cation, with its vibrations, and its single points in four functionals and with spin–orbit coupling, in PySCF (7 atoms): 681 s on 8 vCPUs (AMD EPYC).", "ωB97X-D3(BJ) relaxations of an anion, with its vibrations, and its single points in four functionals and with spin–orbit coupling, in PySCF (7 atoms): 689 s on 8 vCPUs (AMD EPYC).", "search over shapes, conformers and spins, with the learned potential OrbMol-v2 (6 atoms): 32 s on 4 vCPUs (AMD EPYC).", "ωB97X-D3(BJ) relaxations of a neutral species, with its vibrations, and its single points in four functionals and with spin–orbit coupling, and its ions at that structure, its Hartree–Fock orbitals and its dipole in small fields, in PySCF, 4 runs (1 to 6 atoms): 36 to 557 s each on 4 vCPUs (AMD EPYC).", "ωB97X-D3(BJ) relaxations of a cation, with its vibrations, and its single points in four functionals and with spin–orbit coupling, in PySCF, 4 runs (1 to 6 atoms): 7 to 470 s each on 4 vCPUs (AMD EPYC).", "ωB97X-D3(BJ) relaxations of an anion, with its vibrations, and its single points in four functionals and with spin–orbit coupling, in PySCF, 4 runs (1 to 6 atoms): 10 to 924 s each on 4 vCPUs (AMD EPYC).", "CCSD(T) in a quadruple-zeta basis, in PySCF, 6 runs (1 to 3 atoms): 5 to 10 s each on 4 vCPUs (AMD EPYC)."]}